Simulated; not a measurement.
{"formula": "Y9Al3O2", "space_group": "P-3m1", "property": "surface energy and work function", "of": {"face": "(1 0 -1 0)", "terminations": ["YAl, with 2 Y at 0.98 Å beneath it as cut", "2 Y, with YAlO at 0.97 Å, 2 Y at 1.94 Å and YAlO at 2.91 Å beneath it as cut"]}, "method": {"name": "r²SCAN on a slab", "program": "dft", "known_error": "In our r²SCAN tests on four faces of Fe and Ni, work functions were 0.25 to 1.0 eV too low, and Fe's mean surface energy matched measurement; other magnets' are untested."}, "notes": ["The slab was started in the crystal's magnetic order, and no other was tried at the face.", "The surface stress is rough: in our test on one face of a metal, it went from 0.8 to 1.9 N/m with the mesh and the thickness.", "The slab's two sides differ, so its energy and stress are their means, and any pair of numbers is in the order of the terminations.", "The slab is bare and stoichiometric. A learned potential (PET-OMat) chose its cut and starting positions, from which r²SCAN relaxed it, with its middle held. A reconstruction may have been missed, and no other thickness was tried."], "caution": "The crystal's structure or ground state is in some doubt; see the notes after the results.", "structure": {"cell": {"a": 6.738, "c": 8.26}, "sites": [["Y", "3e", 0.5, 0, 0], ["Y", "6i", 0.1675, 0.8325, 0.3325], ["Al", "1a", 0, 0, 0], ["Al", "2d", "1/3", "2/3", 0.6669], ["O", "2d", "1/3", "2/3", 0.1587]], "relaxed_in": "r²SCAN", "starting_structure": "a guess, made by putting other elements into a known structure and scaling its cell", "slab": {"atoms": 28, "thickness_A": 11.7, "surface_cell": {"a": 6.74, "b": 8.26, "gamma": 90.0}}}, "values": {"mean_surface_energy_J_per_m2": 1.21, "work_function_eV": [3.27, 3.2], "mean_tensile_surface_stress_averaged_over_directions_N_per_m": 1.1, "outer_atoms_move_out_from_slab_middle_A": [{"Al": -0.37, "Y": -0.11}, {"Y": -0.14}]}, "ground_state": {"method": "r²SCAN", "program": "dft", "energy_above_hull_meV_per_atom": 49, "magnetic_order": "ferromagnetic", "kind_of_order_is_decided_in_this_method": false}, "notes_on_the_results": {"notes": ["The cut breaks 18.0 Y–Al (3.37 Å), 18.0 Y–Y (3.36 to 3.39 Å) and 1.8 Y–O (2.35 Å) bonds per nm², for the two new faces together.", "Another cut of this face gives 1.14 J/m².", "The remaining notes are on the crystal's structure and ground state.", "The magnetic order is undecided, since a rougher run with opposed spins, which are slight within the atomic spheres, ended near or below parallel spins and wasn't followed up. DFT often gives a metal weak moments that the real one lacks, so this one's may not be real."]}, "run_times": {"this_property": ["The learned potential PET-OMat, first guess at the structure, which DFT may not use (14 atoms): 10 s on 4 vCPUs (AMD EPYC).", "The learned potential PET-OMat, screening and relaxations of candidate slabs, 3 runs (at most 96 atoms): from 28 s (1 face) to 2.5 min (13 faces) on 16 vCPUs (Intel Xeon), summing to 3.7 min.", "r²SCAN relaxation in a fixed cell, 4 runs (spin-polarised, cell with vacuum): from 42 s (28 atoms, 36 k-points, 4 steps) to 6.1 min (56 atoms, 18 k-points, 9 steps) on 16 vCPUs (AMD EPYC), summing to 16 min.", "r²SCAN single point, 8 runs (spin-polarised): from 25 s (14 atoms, 648 k-points) to 9.5 min (42 atoms, 81 k-points, cell with vacuum) on 16 vCPUs (AMD EPYC), summing to 28 min.", "Together these used 12 vCPU-hours.", "These runs were for 4 cuts of its faces together."]}}